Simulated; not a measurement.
{"formula": "Ba5In5Sn", "space_group": "P-6m2", "property": "Bader charges", "method": {"name": "r²SCAN, with Bader's analysis of the density", "program": "our DFT code", "known_error": "In our tests on over 100 crystals, our DFT code's and VASP's mean charges of an element differed by 0.01 e in the median, and by about 0.3 e at most, in perchlorates, where our DFT code's match a calculation with all the electrons."}, "notes": ["Sites are numbered by element in the order of the structure's list, and are given only where an element's atoms differ by 0.05 e or more.", "A Bader charge is not an oxidation state: in a salt it's usually smaller, and in an alloy it also counts how the atoms share the space.", "Our own script averages the atoms' charges, and gives any maximum of the density on a bond between two like atoms of a non-metal or metalloid to those atoms.", "Electrons between the atoms, as in an electride, count as an atom's unless the density has a maximum there.", "The values leave out spin–orbit coupling."], "values": {"mean_charges_e": {"Ba": 1.12, "In": -0.7, "Sn": -2.13}, "charges_of_unlike_sites_e": {"In1": -0.95, "In2": -0.53}, "mean_basin_volumes_Å3": {"Ba": 32.6, "In": 34.0, "Sn": 67.7}}, "structure": {"cell": {"a": 6.328, "c": 11.552}, "sites": [["Ba", "1a", 0, 0, 0], ["Ba", "2h", "1/3", "2/3", 0.3231], ["Ba", "2i", "2/3", "1/3", 0.1982], ["In", "2g", 0, 0, 0.3026], ["In", "3k", 0.8245, 0.1755, 0.5], ["Sn", "1c", "1/3", "2/3", 0]], "relaxed_in": "r²SCAN", "starting_structure": "a calculated one from the Alexandria database"}, "ground_state": {"method": "r²SCAN", "program": "our DFT code", "energy_above_hull_meV_per_atom": 38, "magnetic_order": "none"}, "run_times": {"this_property": ["Our DFT code, r²SCAN single point with Bader charges (11 atoms, 320 k-points): 42 s on 4 vCPUs (AMD EPYC)."]}}